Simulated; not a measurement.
{"formula": "YAg(SeO4)2", "space_group": "R-3", "property": "effective masses", "method": {"name": "r²SCAN without spin–orbit coupling or phonons, as the bare bands' conductivity masses, averaged over each edge's carriers at 300 K", "program": "The DFT code and BoltzTraP2 26.3.1", "known_error": "We have no test on bands as narrow as its holes', whose masses depend strongly on the functional, and whose real carriers often hop as small polarons, while in our tests the electrons' masses of 12 semiconductors were 8% off HSE06's."}, "notes": ["A carrier's mass is the harmonic mean over directions.", "The distance to the next band is the least at one k-point, among the states within 0.1 eV of the edge.", "Coordinates of k are in the reciprocal axes of the conventional cell.", "The remaining notes are on the crystal's structure and ground state.", "r²SCAN puts Cu's and Ag's filled d levels too high, so such a compound's gap is typically 0.8 to 1.5 eV too narrow, and can close."], "values": {"electron_mass_mₑ": 0.51, "electron_masses_by_direction_mₑ": {"in the ab plane": 0.48, "along c": 0.56}, "electron_density_of_states_mass_mₑ": 0.49, "effective_density_of_conduction_states_at_300_K_per_cm3": 8.7e+18, "conduction_bottom_at": "Γ", "distance_to_the_next_conduction_band_eV": 2.14, "hole_mass_mₑ": 5.5, "hole_masses_by_direction_mₑ": {"in the ab plane": 3.8, "along c": 47}, "hole_density_of_states_mass_mₑ": 13, "effective_density_of_valence_states_at_300_K_per_cm3": 1.2e+21, "valence_top_at": "zone-boundary point k = (0.5, 0, 0.5)", "distance_to_the_next_valence_band_eV": 0.0}, "structure": {"cell": {"a": 5.141, "c": 21.967}, "sites": [["Ag", "3a", 0, 0, 0], ["Y", "3b", 0, 0, 0.5], ["Se", "6c", 0, 0, 0.2552], ["O", "6c", 0, 0, 0.3287], ["O", "18f", -0.0066, 0.2972, 0.228]], "relaxed_in": "r²SCAN", "starting_structure": "a calculated one from the Alexandria database"}, "ground_state": {"method": "r²SCAN", "program": "dft", "energy_above_hull_meV_per_atom": 50, "magnetic_order": "none"}, "run_times": {"this_property": ["r²SCAN single point with band energies (12 atoms, 81 k-points, bands at 56 k-points): 10 s on 4 vCPUs (AMD EPYC).", "r²SCAN single point with band energies, 4 runs (12 atoms, 81 k-points): from 9 s to 14 s (both of those: bands at 320 k-points) on 16 vCPUs (AMD EPYC), summing to 44 s.", "BoltzTraP2, band interpolation and Boltzmann transport (12 atoms, 6 bands, 585 irreducible k-points): 8 s on 4 vCPUs (AMD EPYC).", "Together these used 13 vCPU-minutes."]}}